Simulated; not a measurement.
{"material": "GaN with In on 8.33% of the cation sites, as a (0001) film at +1% biaxial strain", "series": ["GaN with 4 X on cation sites, in a cell of 48 formula units, as a film at +1% strain: the element X changes", "GaN with 4 In on cation sites, in a cell of 48 formula units, as a film: the strain changes", "GaN with n In on cation sites, in a cell of 48 formula units, as a film at +1% strain: the number n changes"], "method": "Plane-wave PAW DFT in our DFT code, with static nuclei, in a neutral periodic cell of 48 formula units, Ga44In4N48. Structures were searched with the learned potential PET-MAD, which also proposed the steps, and relaxed on r²SCAN+rVV10's forces at the k-point (¼, ¼, ¼). Values in r²SCAN, PBEsol and LDA are each relaxed again in that functional, on its own lattice, and HSE06's are single points on the r²SCAN+rVV10 structures. Energies, gaps and charges are taken on four k-points that include Γ, after a search for lower electronic states, which also tries spin in the main method, and in the others if the gap is narrow. A gap is between the last filled and the first empty level there, a defect's included. The smooth cutoff is centred at 570 eV, or 510 eV in HSE06. The film is a bulk cell with no surfaces, whose plane is held at this strain from the same composition's stress-free wurtzite phase (positive is tensile). Its height is free. The cations are in one fixed quasi-random arrangement. Coordinations are Hoppe's effective ones, with their weighted bond lengths. The dopants' and vacancies' sites aren't searched again in the reversed state, so it can differ in energy. Uniform reversal is a climbing elastic band on which the columns of atoms along c are held in step. The atoms are otherwise free. A barrier is its top over the starting state. That top wasn't tested for a second unstable direction, so a lower way may lie beside it. The polarisation is half the charge that a reversal moves along c, by Berry phases. Those phases, and the images' and the reversed state's energies, are at (¼, ¼, ¼). The steepest slope is the field along c at which the band's own path would run downhill throughout. Nothing is relaxed in a field, so it only estimates the intrinsic coercive field. Real films switch by nuclei and moving walls, at lower fields. The free path holds no atoms, and its barrier depends on the cell's size. It was searched with PET-MAD, on which its way between the saddles rests. The other methods have only the saddle that is highest in the main one.", "known_errors": ["The checks against measurements give mean differences, for r²SCAN+rVV10 unless another method is named. Our marks were set beforehand. A value's is in brackets, and changes between compositions or stresses have to be within 50% of their size, with 80% going the right way.", "The polarisation, against the remanent one of AlScN, AlBN, AlYN, AlGdN, GaScN and ZnMgO films: 7% off on 15 values (mark 10%); the changes are 37% off; 6 of 6 go the right way. This met our marks.", "The steepest slope of a uniform reversal's energy against its polarisation, in stress-free cells, against alloy films' coercive fields: 4.0 times as large on 9 values (mark 50%). This missed our marks. In clamped AlScN it's 6 times. Films switch by nuclei and moving walls.", "That slope's relative changes, against those of coercive fields: the changes are 39% off; 12 of 14 go the right way. This met our marks.", "Barriers have no measured values. Other dopants weren't checked, nor the effects of vacancies.", "VASP's r²SCAN+rVV10 differs by 1% on 6 barriers (of 228 meV per formula unit on average).", "In undoped crystals, on 24 barriers (of 409 meV per formula unit on average), the differences from the RPA are 3% for r²SCAN+rVV10, 4% for r²SCAN, 8% for PBEsol, 4% for LDA and 2% for HSE06.", "The free path is searched twice, the second time harder, and the lower sound one is kept. ", "Our DFT code warns that the Berry phases' mesh is coarse, but 2×2×4 k-points changed 7 polarisations by 0.2% at most.", "Another quasi-random arrangement of the dopants changed 12 uniform barriers by 4% on average, and 19 meV per formula unit at most."], "starting_state": {"r²SCAN+rVV10": {"a_A": 3.239, "c_A": 5.19, "c_over_a": 1.603, "mean_u": 0.3796, "least_and_most_buckling_of_a_column_A": [0.54, 0.66], "volume_per_cation_site_A3": 23.58, "by_element": {"Ga": {"coordination": 4.0, "bond_A": 1.958, "bader_charge_e": 1.66}, "In": {"coordination": 4.0, "bond_A": 2.124, "bader_charge_e": 1.58}, "N": {"coordination": 3.9, "bond_A": 1.966, "bader_charge_e": -1.65}}, "mean_stress_in_the_plane_GPa": 4.1}, "gap_eV": {"r²SCAN+rVV10": 1.97, "HSE06": 2.84}}, "uniform_reversal": {"by the layered hexagonal structure": {"motion": "Each buckled layer flattens, and buckles the other way.", "barrier_meV_per_formula_unit": {"r²SCAN+rVV10": 518.3, "r²SCAN": 513.2, "PBEsol": 495.3, "LDA": 519.3, "HSE06": 520.2}, "polarisation_uC_per_cm2": {"r²SCAN+rVV10": 127.5, "r²SCAN": 127.0, "PBEsol": 127.3, "LDA": 129.9}, "steepest_slope_as_a_field_there_and_back_MV_per_cm": {"r²SCAN+rVV10": [41.6, 41.6], "r²SCAN": [41.6, 41.6], "PBEsol": [39.8, 39.8], "LDA": [42.0, 42.1]}, "reversed_state's_energy_meV_per_formula_unit": {"r²SCAN+rVV10": 0.0, "r²SCAN": 0.0, "PBEsol": 0.0, "LDA": 0.0}, "r²SCAN+rVV10": {"anions'_mean_travel_against_the_cations_A": 1.25, "effective_charge_of_an_anion_over_that_travel_e": -3.0, "images": {"charge_switched_uC_per_cm2": [0.0, 3.1, 12.9, 32.0, 60.7, 93.5, 127.5, 161.6, 194.3, 223.1, 241.7, 251.7, 255.1], "energy_meV_per_formula_unit": [0.0, 5.2, 34.8, 126.4, 300.6, 458.4, 519.1, 458.5, 300.7, 126.4, 36.6, 5.8, 0.0], "largest_force_left_eV_per_A": 0.04}}, "top": {"r²SCAN+rVV10": {"a_A": 3.239, "c_A": 5.004, "c_over_a": 1.545, "mean_u": 0.5, "least_and_most_buckling_of_a_column_A": [0.0, 0.0], "volume_per_cation_site_A3": 22.73, "by_element": {"Ga": {"coordination": 3.1, "bond_A": 1.862, "bader_charge_e": 1.7}, "In": {"coordination": 3.7, "bond_A": 2.08, "bader_charge_e": 1.66}, "N": {"coordination": 3.0, "bond_A": 1.87, "bader_charge_e": -1.7}}, "mean_stress_in_the_plane_GPa": -13.1}, "gap_eV": {"r²SCAN+rVV10": 2.04, "HSE06": 2.88}}}}, "lowest_free_path_found": {"search": "PET-MAD relaxed 10 paths, towards 1 reversed state. The one that was kept, by its r²SCAN+rVV10 top, began as the route by the layered hexagonal structure, taken by single columns. It has 21 high summits in PET-MAD, of which r²SCAN+rVV10 refined 1.", "barrier_meV_per_formula_unit": {"r²SCAN+rVV10": 112.8, "r²SCAN": 106.4, "PBEsol": 105.6, "LDA": 113.2, "HSE06": 104.2}, "r²SCAN+rVV10": {"barrier_eV_per_cell": 5.41, "barrier_over_the_lowest_uniform_one": 0.22, "columns_at_the_top": {"under a fifth of the way": 15, "on their way": 1, "over four fifths of the way": 8}}, "top": {"r²SCAN+rVV10": {"a_A": 3.239, "c_A": 5.285, "c_over_a": 1.632, "mean_u": 0.462, "least_and_most_buckling_of_a_column_A": [-0.67, 0.69], "volume_per_cation_site_A3": 24.0, "by_element": {"Ga": {"coordination": 3.9, "bond_A": 1.95, "bader_charge_e": 1.67}, "In": {"coordination": 4.0, "bond_A": 2.121, "bader_charge_e": 1.59}, "N": {"coordination": 3.9, "bond_A": 1.958, "bader_charge_e": -1.66}}, "mean_stress_in_the_plane_GPa": 2.2}, "gap_eV": {"r²SCAN+rVV10": 1.86, "HSE06": 2.72}}}, "changes": {"from": "GaN with In on 8.33% of the cation sites, as a (0001) film at 0% biaxial strain", "the barrier to uniform reversal by the layered hexagonal structure, in meV per formula unit": {"r²SCAN+rVV10": -50.0, "r²SCAN": -44.9, "PBEsol": -46.8, "LDA": -50.7, "HSE06": -46.3, "methods_agree_on_the_sign": "yes"}, "the barrier on the lowest free path found, in meV per formula unit": {"r²SCAN+rVV10": -6.9, "r²SCAN": -6.5, "PBEsol": -6.5, "LDA": -6.9, "HSE06": -6.3, "methods_agree_on_the_sign": "yes"}, "the polarisation that reverses by the layered hexagonal structure, in μC/cm²": {"r²SCAN+rVV10": -3.9, "r²SCAN": -3.7, "PBEsol": -3.8, "LDA": -3.9, "methods_agree_on_the_sign": "yes"}}, "r²SCAN+rVV10_structure_at_the_top_by_the_layered_hexagonal_structure": {"cell_A": [[9.716, 0.0, 0.0], [0.0, 11.22, 0.0], [0.0, 0.0, 10.007]], "fractional_positions": {"Ga": "0.0008 0.0005 0.9711; 0.1666 0.2509 0.9730; 0.0014 0.1668 0.2143; 0.1647 0.4178 0.2169; 0.9946 0.0015 0.4685; 0.1612 0.2499 0.4661; 0.9998 0.1678 0.7258; 0.1622 0.4156 0.7201; 0.0005 0.4999 0.9699; 0.1660 0.7501 0.9680; 0.0026 0.6661 0.2157; 0.1647 0.9152 0.2160; 0.9937 0.4998 0.4696; 0.1607 0.7499 0.4714; 0.9994 0.6656 0.7250; 0.1630 0.9168 0.7223; 0.3323 0.9996 0.9699; 0.4996 0.2477 0.9700; 0.3312 0.1677 0.2156; 0.4982 0.4118 0.2181; 0.5054 0.2475 0.4700; 0.3298 0.1635 0.7243; 0.3325 0.5003 0.9680; 0.4991 0.7511 0.9677; 0.3303 0.6680 0.2149; 0.4985 0.9211 0.2165; 0.5047 0.7513 0.4724; 0.3307 0.6721 0.7241; 0.5014 0.9167 0.7248; 0.6672 0.9992 0.9681; 0.8337 0.2490 0.9723; 0.6670 0.1657 0.2136; 0.8355 0.4121 0.2123; 0.6726 0.0006 0.4726; 0.8336 0.2492 0.4674; 0.6706 0.1622 0.7259; 0.8369 0.4152 0.7277; 0.6677 0.4995 0.9696; 0.8346 0.7509 0.9706; 0.8354 0.9208 0.2165; 0.6735 0.4993 0.4709; 0.8360 0.7512 0.4716; 0.6702 0.6711 0.7233; 0.8363 0.9170 0.7244", "In": "0.3325 0.9998 0.4699; 0.5016 0.4151 0.7208; 0.3316 0.5020 0.4691; 0.6670 0.6666 0.2191", "N": "0.0011 0.0027 0.2106; 0.1656 0.2507 0.2119; 0.9988 0.1651 0.4750; 0.1506 0.4120 0.4570; 0.0005 0.0019 0.7290; 0.1668 0.2509 0.7271; 0.9998 0.1675 0.9651; 0.1678 0.4175 0.9801; 0.9974 0.5012 0.2108; 0.1657 0.7488 0.2105; 0.9994 0.6633 0.4779; 0.1501 0.9118 0.4611; 0.0003 0.4992 0.7287; 0.1636 0.7526 0.7290; 0.9986 0.6667 0.9628; 0.1673 0.9167 0.9772; 0.3314 0.0015 0.2241; 0.4987 0.2471 0.2114; 0.3326 0.1820 0.4689; 0.5148 0.4115 0.4754; 0.3305 0.9970 0.7156; 0.5009 0.2335 0.7283; 0.3318 0.1652 0.9710; 0.4981 0.4161 0.9633; 0.3349 0.5007 0.2250; 0.4870 0.7585 0.2106; 0.3332 0.6839 0.4734; 0.5156 0.9131 0.4810; 0.3192 0.5070 0.7127; 0.5015 0.7490 0.7295; 0.3329 0.6657 0.9658; 0.4986 0.9183 0.9603; 0.6664 0.9989 0.2110; 0.8353 0.2469 0.2229; 0.6688 0.1643 0.4625; 0.8335 0.4144 0.4695; 0.6700 0.9979 0.7297; 0.8323 0.2497 0.7168; 0.6681 0.1664 0.9769; 0.8347 0.4144 0.9704; 0.6662 0.4853 0.2073; 0.8477 0.7578 0.2302; 0.6683 0.6647 0.4662; 0.8337 0.9169 0.4716; 0.6812 0.5082 0.7330; 0.8355 0.7522 0.7120; 0.6680 0.6683 0.9758; 0.8343 0.9160 0.9694"}}, "run_times": ["one route's r²SCAN+rVV10 relaxations and elastic bands in our DFT code, with starts and steps from PET-MAD (96 atoms): 683 s on 8 vCPUs (AMD EPYC 9755).", "a search for paths with PET-MAD, and its r²SCAN+rVV10 saddles in our DFT code, 2 runs (96 atoms): 2,253 to 4,566 s each on 16 vCPUs (Intel Xeon 6975P-C).", "r²SCAN+rVV10 single points in our DFT code, with a search for lower electronic states and Bader charges (96 atoms): 408 s on 8 vCPUs (AMD EPYC 9755).", "the phases, bands and saddle relaxed again in r²SCAN, in our DFT code, with steps from PET-MAD (96 atoms): 539 s on 8 vCPUs (AMD EPYC 9755).", "r²SCAN single points in our DFT code, with a search for lower electronic states (96 atoms): 114 s on 8 vCPUs (AMD EPYC 9755).", "the phases, bands and saddle relaxed again in PBEsol, in our DFT code, with steps from PET-MAD (96 atoms): 446 s on 8 vCPUs (AMD EPYC 9755).", "PBEsol single points in our DFT code, with a search for lower electronic states (96 atoms): 90 s on 8 vCPUs (AMD EPYC 9755).", "the phases, bands and saddle relaxed again in LDA, in our DFT code, with steps from PET-MAD (96 atoms): 370 s on 8 vCPUs (AMD EPYC 9755).", "LDA single points in our DFT code, with a search for lower electronic states (96 atoms): 58 s on 8 vCPUs (AMD EPYC 9755).", "HSE06 single points in our DFT code, with a search for lower electronic states (96 atoms): 30 s on one H100.", "r²SCAN+rVV10 single points in our DFT code, with a search for lower electronic states and Berry phases (96 atoms): 257 s on 8 vCPUs (AMD EPYC 9755).", "r²SCAN single points in our DFT code, with a search for lower electronic states and Berry phases (96 atoms): 202 s on 8 vCPUs (AMD EPYC 9755).", "PBEsol single points in our DFT code, with a search for lower electronic states and Berry phases (96 atoms): 206 s on 8 vCPUs (AMD EPYC 9755).", "LDA single points in our DFT code, with a search for lower electronic states and Berry phases (96 atoms): 155 s on 8 vCPUs (AMD EPYC 9755)."]}